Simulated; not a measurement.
{"material": "Im-3m Cs(111) on Cmce Ga(100)", "family": "joints between two conductors", "design": {"substrate": "Ga", "film": "Cs", "fit": 1}, "method": "One abrupt interface between two stoichiometric slabs in vacuum, at 0 K, with the film strained to the substrate. Indices are on the axes of each space group's standard setting. Each crystal was relaxed beforehand in r²SCAN+rVV10 in VASP. The learned potential PET-MAD ranked its faces and endings, and with D3 chose the arrangement, and but for magnetic metals and some other magnets set the film's thinning and inner displacements and each slab's far face, which DFT holds as they are. r²SCAN+rVV10 in our DFT code (PAW, 480 eV, dipole correction) relaxed up to 6 Å on each side of the interface, and the same atoms of each slab alone, for up to three pairs of endings. The values are those of the pair with the highest work of separation less the cost of its two cuts, which is the potential's less what the bare slabs gain in DFT.", "check_against_measurements": {"summary": "The works were compared with published values for 30 pairs. The 6 pairs of solid elements, whose values rest on estimated surface energies, were 0.27 J/m² off (root mean square), but the 24 of a metal on a carbide, nitride or boride, mostly measured as liquid drops and then raised by 28% (the median by which the solid metals' calculated surface energies exceed their liquids' measured surface tensions), were 1.3 J/m² too high on average, and their differences hardly beat predicting none (1.15 against 1.26 J/m²). The work functions of 41 faces, nearly all of elements, were 0.31 eV off, and 0.11 eV too low on average. Works between other compounds, and the distance, are unchecked. About a fifth of the library was added after this comparison: most of its magnets, ordered alloys and semimetals, every crystal of over 24 atoms, and those with Pr, Nd or a noble gas.", "properties": {"work of separation": {"bar": "missed, with an error in a change of 1.18 J/m², against a bar of 0.45 and 1.44 for predicting no change", "least_change_taken_as_resolved": "1.45 J/m²"}, "contact potential": {"bar": "missed, with an error in a change of 0.41 eV, against a bar of 0.30 and 0.82 for predicting no change", "least_change_taken_as_resolved": "0.45 eV"}}}, "warnings": ["Nothing tests how far the two crystals would react in time, or whether this interface could be grown. Other faces, endings or oxygen contents can give very different values."], "caution": "Some of these results are doubtful; see the notes after them.", "substrate": {"formula": "Ga", "space_group": "Cmce", "lattice_lengths_A": [4.465, 7.564, 4.483], "face": "(100)", "cells_in_the_ending": 1, "outer_planes_before_relaxing": "Ga₄, Ga₄ at 2.2 Å", "bare_work_function_eV": 4.47}, "film": {"formula": "Cs", "space_group": "Im-3m", "lattice_lengths_A": [6.161, 6.161, 6.161], "face": "(111)", "cells_in_the_ending": 1, "outer_planes_before_relaxing": "Cs, Cs at 1.8 Å", "note": "The lattice lengths are the unstrained crystal's, and the bare levels the strained film's.", "bare_work_function_eV": 2.0}, "fit": "1 cell of Cs(111) on 2 of Ga(100), with [1-10] along [01-1], in 67.8 Å² and 55 atoms; the film is strained by +2.9% and +0.2% in the plane and −1.0% along its normal", "values": {"work_of_separation_J_per_m2": 1.01, "shortest_distance_across_A": 3.62, "contact_potential_eV": -2.47}, "standard_errors": {}, "definitions": {"work_of_separation_J_per_m2": "The energy to part the interface into two relaxed slabs, with the film still strained.", "shortest_distance_across_A": "The shortest distance between an atom of the substrate and one of the film.", "contact_potential_eV": "The film's work function less the substrate's, on the bare faces that join."}, "search": ["the learned potential PET-MAD, with D3's dispersion, relaxed 32 placings, and has a work of separation of 0.91 J/m² for this one", "Ga ends, before relaxing and in one cell of its face, in Ga₄, Ga₄ at 2.2 Å"], "other_endings": [], "bonding": "shortest distance across 3.62 Å (Cs–Ga, the film's atom first); contacts within 1.17 times their covalent radii and 0.7 Å of both atoms' shortest: Cs–Ga 26.5 per nm² at 3.62–3.82 Å", "structure": {"cell_A": [[4.483, 7.564, 0.0], [-4.483, 7.564, 0.0], [0.0, 0.0, 35.84]], "symbols": "Ga Ga Ga Ga Ga Ga Ga Ga Ga Ga Ga Ga Ga Ga Ga Ga Ga Ga Ga Ga Ga Ga Ga Ga Ga Ga Ga Ga Ga Ga Ga Ga Ga Ga Ga Ga Ga Ga Ga Ga Ga Ga Ga Ga Ga Ga Ga Ga Cs Cs Cs Cs Cs Cs Cs", "substrate_atoms": 48, "positions_from_the_learned_potential_A": [[-2.46, 8.81, 6.87], [2.46, 6.3, 6.87], [-0.22, 10.09, 6.86], [0.22, 5.03, 6.87], [1.79, 4.94, 9.12], [-1.79, 10.19, 9.11], [-0.44, 13.97, 9.11], [0.45, 1.16, 9.12], [-2.62, 8.74, 11.34], [2.62, 6.38, 11.34], [-0.38, 10.17, 11.34], [0.38, 4.96, 11.34], [1.95, 4.98, 13.52], [-1.95, 10.15, 13.52], [-0.29, 13.93, 13.52], [0.29, 1.19, 13.52], [-2.74, 8.7, 15.72], [2.73, 6.42, 15.73], [-0.49, 10.2, 15.72], [0.49, 4.92, 15.71], [2.01, 5.0, 17.93], [-2.06, 10.09, 17.9], [-0.22, 13.86, 17.91], [0.19, 1.26, 17.92], [2.02, 8.81, 6.87], [-2.02, 6.3, 6.87], [-0.22, 2.52, 6.86], [0.22, 12.6, 6.87], [-2.69, 4.94, 9.12], [2.69, 10.19, 9.11], [-0.44, 6.41, 9.11], [0.45, 8.72, 9.12], [1.86, 8.74, 11.34], [-1.86, 6.38, 11.34], [-0.38, 2.6, 11.34], [0.38, 12.53, 11.34], [-2.53, 4.98, 13.53], [2.53, 10.15, 13.52], [-0.29, 6.37, 13.52], [0.29, 8.76, 13.53], [1.75, 8.7, 15.73], [-1.75, 6.42, 15.72], [-0.49, 2.65, 15.71], [0.49, 12.49, 15.72], [-2.43, 5.04, 17.91], [2.47, 10.12, 17.93], [-0.19, 6.3, 17.92], [0.21, 8.83, 17.91], [-0.04, 3.89, 28.98], [-0.05, 8.91, 27.38], [-0.04, 13.91, 25.76], [-0.04, 3.79, 23.84], [-2.23, 7.56, 20.61], [-0.02, 11.34, 20.62], [2.26, 7.56, 20.61]], "relaxed_positions_A": [[-2.46, 8.81, 6.87], [2.46, 6.3, 6.87], [-0.22, 10.09, 6.86], [0.22, 5.03, 6.87], [1.79, 4.94, 9.12], [-1.79, 10.19, 9.11], [-0.44, 13.97, 9.11], [0.45, 1.16, 9.12], [-2.62, 8.74, 11.34], [2.62, 6.38, 11.34], [-0.38, 10.17, 11.34], [0.38, 4.96, 11.34], [1.93, 4.96, 13.53], [-1.93, 10.16, 13.52], [-0.31, 13.94, 13.52], [0.31, 1.18, 13.53], [-2.72, 8.7, 15.74], [2.73, 6.43, 15.75], [-0.47, 10.2, 15.73], [0.49, 4.91, 15.74], [2.07, 5.01, 17.97], [-2.1, 10.09, 17.93], [-0.16, 13.88, 17.93], [0.15, 1.27, 17.96], [2.02, 8.81, 6.87], [-2.02, 6.3, 6.87], [-0.22, 2.52, 6.86], [0.22, 12.6, 6.87], [-2.69, 4.94, 9.12], [2.69, 10.19, 9.11], [-0.44, 6.41, 9.11], [0.45, 8.72, 9.12], [1.86, 8.74, 11.34], [-1.86, 6.38, 11.34], [-0.38, 2.6, 11.34], [0.38, 12.53, 11.34], [-2.55, 4.97, 13.52], [2.55, 10.16, 13.53], [-0.31, 6.38, 13.53], [0.31, 8.75, 13.52], [1.76, 8.7, 15.75], [-1.76, 6.42, 15.74], [-0.49, 2.65, 15.74], [0.48, 12.48, 15.74], [-2.39, 5.03, 17.93], [2.42, 10.12, 17.97], [-0.14, 6.29, 17.96], [0.16, 8.81, 17.93], [-0.02, 3.88, 28.77], [-0.03, 8.9, 27.18], [-0.03, 13.9, 25.55], [-0.02, 3.78, 23.63], [-2.23, 7.57, 20.62], [-0.01, 11.33, 20.62], [2.24, 7.57, 20.63]], "largest_force_eV_per_A": 0.016}, "notes_on_the_results": {"warnings": ["The joined cell has rearranged, moving an atom of Cs in Cs by 4.9 Å, and another search could end elsewhere."]}, "run_times": ["structure search with the learned potential PET-MAD and D3 (55 atoms): 163 s on 16 vCPUs (AMD EPYC).", "r²SCAN+rVV10 relaxation of a slab in our DFT code, 2 runs (48 to 55 atoms): 76 to 209 s each on 16 vCPUs (Intel Xeon).", "r²SCAN+rVV10 single point of a slab in our DFT code, 2 runs (48 to 55 atoms): 58 to 105 s each on 16 vCPUs (Intel Xeon).", "r²SCAN+rVV10 relaxation of a slab in our DFT code (7 atoms): 62 s on 16 vCPUs (Intel Xeon).", "r²SCAN+rVV10 single point of a slab in our DFT code (7 atoms): 34 s on 16 vCPUs (Intel Xeon)."]}